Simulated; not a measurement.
{"material": "amorphous Ge₃₅Sb₃₄Te₃₁", "family": "selector and phase-change alloys", "design": {"base": "Sb", "second": "Te", "second_percent": 31, "third": "Ge", "third_percent": 35, "fourth": null, "fourth_percent": 0}, "nominal_atomic_percent": {"Ge": 35.0, "Sb": 34.0, "Te": 31.0}, "method": "One cell of this glass, which learned potentials quenched from the melt and DFT then relaxed. One cell's values scatter about the glass's. The melts were cooled under a load, which was chosen to bring six trial glasses near their measured densities. So fast a quench leaves more disorder than a real glass has, and the composition may really crystallise or unmix. The cells were relaxed in r²SCAN+rVV10 at one k-point, without spin, first by VASP and then more tightly by our DFT code, which moved this cell's atoms by up to 0.10 Å. The density, the neighbours, the spectrum and HSE06's levels are our DFT code's, of the cells as it left them. The moduli, the formation energy and any dielectric constant are VASP's, of the cells as VASP had left them. A cell counts as relaxed if no force is over 0.15 eV/Å. A learned potential proposes how the ions follow a strain or a field, and directions in which it slides are pinned. That can leave one cell's modulus a fifth too high. The moduli are Voigt's averages, an upper bound. Neighbours are counted within 0.4 Å of the sum of their covalent radii but not across four-membered rings, and their means are over the atoms. The mean bond length averages each kind of bond's median. The formation energy is from the elements' crystals and molecules, whose runs had their own cutoff and k-meshes, with no correction. The electrons' responses are plain r²SCAN's. The spectrum is our DFT code's, of independent electrons on a 2×2×2 mesh, with the empty bands raised by HSE06's shift. Tauc's line is fitted where α is 100,000 to 400,000 per cm. The index is at 1550 nm, from that spectrum alone. The index leaves out the defects' absorption, below the Tauc gap or under 0.25 eV in r²SCAN. A nearly gapless cell's index can be a fifth from the others'. In plain r²SCAN this cell's gap is 0.43 eV at Γ, but 0.19 eV on the spectrum's mesh, so a gap at Γ overstates its band gap.", "check_against_measurements": {"summary": "Against measurements on chalcogenide films and glasses, this method's mean error, and its root-mean-square error in a change, were: density 3% low and 4% (32 cases, and 1 with no value); Young's modulus 14% low and 20% (32 cases); index 7% high and 11% (18 cases); dielectric constant κ 4% high and 24% (8 cases, and 2 with no value); Tauc gap 22% low and 29% (27 cases). Over amorphous materials of all sorts, they were 1% high and 2% for 50 bond lengths, and 1% high and 13% for 53 coordination numbers. Between like materials the Tauc gap did no better than predicting no change. There were too few cases to judge dielectric constant κ. No formation energy or thermal conductivity was compared. The check didn't have our DFT code's relaxation, spectra and levels, so the errors with those are untested.", "properties": {"density": {"bar": "met", "least_change_taken_as_resolved": "10%"}, "Young's modulus": {"bar": "missed, with an error in a change of 20%, against a bar of 13% and 44% for predicting no change", "least_change_taken_as_resolved": "22%"}, "refractive index": {"bar": "missed, with an error in a change of 11%, against a bar of 3.5% and 22% for predicting no change", "least_change_taken_as_resolved": "13%"}, "mean bond length": {"bar": "missed, with an error in a change of 2.7% among films, against a bar of 2% and 22% for predicting no change", "least_change_taken_as_resolved": "4%"}, "mean coordination number": {"bar": "missed, with an error in a change of 13% (15% among films), against a bar of 10% and 69% for predicting no change", "least_change_taken_as_resolved": "17%"}}, "failed": {"Tauc gap, between like materials": "an error in a change of 29%, against a bar of 9% and 24% for predicting no change"}}, "atoms_in_the_cell": {"Ge": 35, "Sb": 34, "Te": 31}, "density_g_per_cm3": 5.649, "youngs_modulus_gpa": null, "mean_coordination": 3.06, "mean_bond_length_angstrom": 2.709, "formation_energy_ev_per_atom": 0.094, "refractive_index": 5.096, "tauc_gap_ev": 0.366, "bulk_modulus_gpa": null, "shear_modulus_gpa": null, "hse06_gap_between_levels_at_gamma_ev": 0.621, "failures": ["It gave no response to a field. As VASP had left it, its gap in r²SCAN is under 0.25 eV on the spectrum's finer mesh, which is too narrow for a finite field, and its response is left out."], "structure_from_the_learned_potential": {"cubic_cell_side_angstrom": 14.52, "positions_angstrom": {"Ge": [[3.901, 5.78, 2.332], [12.726, 6.835, 2.175], [12.217, 13.918, 1.937], [9.429, 12.537, 8.058], [11.691, 6.545, 8.546], [8.447, 1.2, 9.189], [11.108, 2.453, 6.593], [12.299, 1.34, 8.385], [8.853, 8.916, 11.211], [6.606, 11.014, 9.736], [5.62, 9.147, 1.102], [5.403, 9.864, 3.45], [12.891, 2.957, 3.146], [4.504, 1.078, 4.671], [3.378, 6.446, 9.367], [4.976, 6.436, 12.825], [10.03, 1.082, 4.889], [8.194, 3.096, 12.805], [7.633, 10.355, 0.421], [7.346, 5.239, 1.539], [11.321, 4.624, 14.061], [5.522, 6.69, 0.766], [7.647, 7.629, 9.134], [12.968, 4.581, 1.313], [4.025, 4.145, 10.223], [10.092, 5.255, 4.457], [6.42, 4.032, 9.61], [0.462, 1.648, 2.919], [0.72, 4.626, 0.45], [11.337, 10.073, 14.214], [0.699, 10.595, 8.929], [0.793, 12.94, 14.376], [11.284, 11.585, 1.679], [14.053, 7.098, 7.942], [9.196, 8.932, 13.67]], "Sb": [[11.479, 10.668, 7.96], [9.428, 6.41, 0.328], [0.089, 6.408, 3.963], [7.363, 4.861, 4.231], [4.211, 6.726, 4.823], [0.602, 3.01, 7.091], [0.35, 10.914, 12.669], [5.339, 13.335, 9.662], [3.06, 12.772, 7.979], [13.94, 11.648, 6.818], [4.341, 11.727, 12.5], [13.442, 10.319, 2.737], [7.656, 13.497, 3.043], [8.887, 10.863, 2.736], [12.824, 4.205, 5.559], [1.228, 12.018, 2.326], [10.707, 1.573, 2.389], [13.383, 3.48, 9.52], [1.89, 2.232, 0.733], [4.211, 3.137, 2.258], [6.821, 12.65, 13.751], [11.684, 8.754, 10.116], [6.281, 11.937, 5.02], [10.785, 4.69, 10.263], [0.98, 4.991, 12.344], [14.036, 8.664, 5.775], [1.672, 6.882, 1.513], [3.328, 10.085, 0.128], [13.538, 8.669, 0.384], [11.219, 9.2, 5.481], [10.277, 7.472, 2.863], [7.014, 14.158, 7.487], [0.054, 8.37, 10.233], [14.123, 13.826, 3.828]], "Te": [[12.504, 6.171, 12.317], [7.509, 9.889, 7.582], [14.362, 0.035, 7.566], [6.919, 2.834, 0.582], [0.265, 2.312, 11.613], [9.864, 6.925, 6.671], [6.996, 1.283, 11.407], [6.793, 7.906, 4.554], [10.701, 2.345, 12.972], [13.408, 0.234, 14.277], [7.531, 1.949, 4.671], [0.919, 12.675, 10.54], [2.655, 7.87, 12.997], [12.159, 11.522, 12.21], [5.181, 2.036, 7.223], [2.972, 14.069, 13.413], [10.705, 14.396, 9.834], [3.753, 3.94, 12.817], [9.102, 3.512, 7.948], [8.762, 11.622, 11.17], [5.308, 13.524, 1.51], [3.141, 9.991, 8.213], [3.104, 1.899, 9.197], [5.956, 8.818, 11.095], [10.331, 13.08, 5.477], [2.966, 9.191, 4.141], [2.24, 2.703, 4.613], [7.796, 5.422, 11.622], [1.734, 5.762, 7.268], [5.662, 6.056, 7.884], [3.62, 12.987, 5.137]]}}, "structure_relaxed_by_dft": {"cubic_cell_side_angstrom": 14.623, "positions_angstrom": {"Ge": [[3.929, 5.84, 2.308], [12.859, 6.876, 2.095], [12.327, 14.009, 1.86], [9.424, 12.841, 8.014], [11.826, 6.603, 8.496], [8.1, 1.736, 9.588], [11.183, 2.472, 6.521], [12.221, 1.317, 8.443], [8.98, 8.874, 11.259], [6.772, 11.029, 9.766], [5.783, 9.217, 1.252], [5.564, 9.992, 3.598], [12.975, 2.977, 3.066], [4.459, 1.107, 4.815], [3.396, 6.427, 9.476], [5.142, 6.6, 12.995], [10.081, 1.126, 4.813], [8.028, 2.894, 12.912], [7.806, 10.325, 0.405], [7.449, 5.237, 1.585], [11.441, 4.639, 14.03], [5.645, 6.764, 0.856], [7.622, 7.554, 9.283], [13.066, 4.603, 1.231], [3.998, 4.119, 10.413], [10.232, 5.286, 4.377], [6.372, 3.868, 9.723], [0.49, 1.713, 2.919], [0.745, 4.649, 0.419], [11.497, 10.067, 14.325], [0.63, 10.778, 9.05], [0.947, 13.122, 14.467], [11.439, 11.625, 1.672], [14.177, 7.289, 7.855], [9.354, 8.88, 13.728]], "Sb": [[11.374, 10.755, 8.012], [9.525, 6.35, 0.276], [0.077, 6.467, 3.941], [7.514, 4.846, 4.278], [4.203, 6.762, 4.814], [0.297, 3.148, 7.225], [0.465, 11.023, 12.822], [5.477, 13.379, 9.663], [3.173, 12.973, 8.01], [13.869, 11.814, 6.998], [4.484, 11.765, 12.635], [13.682, 10.414, 2.647], [7.798, 13.48, 3.001], [9.045, 10.894, 2.734], [12.839, 4.27, 5.432], [1.281, 12.194, 2.358], [10.811, 1.559, 2.308], [13.282, 3.398, 9.671], [1.941, 2.266, 0.735], [4.123, 3.183, 2.389], [7.033, 12.622, 13.822], [11.742, 8.783, 10.107], [6.522, 12.079, 5.18], [10.664, 4.65, 9.883], [1.014, 5.026, 12.414], [14.244, 8.82, 5.592], [1.714, 6.946, 1.489], [3.521, 10.178, 0.219], [13.737, 8.702, 0.316], [11.379, 9.351, 5.475], [10.395, 7.466, 2.753], [7.005, 0.049, 7.643], [14.623, 8.487, 10.232], [14.208, 13.991, 3.797]], "Te": [[12.68, 6.204, 12.369], [7.598, 9.784, 7.651], [14.356, 14.607, 7.736], [6.893, 2.845, 0.679], [0.716, 2.234, 11.88], [10.075, 7.036, 6.536], [6.531, 1.052, 11.842], [6.796, 7.893, 4.696], [10.677, 2.347, 13.086], [13.601, 0.267, 14.339], [7.588, 2.003, 4.646], [0.911, 12.813, 10.689], [2.807, 8.06, 13.119], [12.364, 11.541, 12.329], [4.801, 1.902, 7.38], [3.191, 14.185, 13.489], [10.545, 14.545, 9.823], [3.872, 4.173, 13.036], [9.169, 3.734, 7.594], [8.911, 11.571, 11.274], [5.445, 13.371, 1.498], [3.064, 10.184, 8.273], [2.644, 1.977, 9.713], [5.934, 8.847, 11.096], [10.457, 13.271, 5.52], [3.088, 9.307, 4.211], [2.211, 2.824, 4.678], [7.584, 5.247, 11.766], [1.664, 5.702, 7.439], [5.665, 5.901, 8.023], [3.83, 13.001, 5.214]]}}, "structure_as_vasp_had_left_it": {"cubic_cell_side_angstrom": 14.63, "positions_angstrom": {"Ge": [[3.924, 5.831, 2.306], [12.861, 6.882, 2.096], [12.331, 14.02, 1.851], [9.444, 12.866, 8.042], [11.814, 6.587, 8.526], [8.1, 1.699, 9.564], [11.205, 2.476, 6.537], [12.256, 1.33, 8.462], [8.981, 8.881, 11.282], [6.79, 11.032, 9.771], [5.761, 9.224, 1.266], [5.524, 10.02, 3.609], [12.984, 2.979, 3.059], [4.458, 1.134, 4.819], [3.4, 6.446, 9.453], [5.153, 6.584, 13.005], [10.096, 1.13, 4.824], [8.06, 2.899, 12.915], [7.792, 10.332, 0.428], [7.443, 5.234, 1.588], [11.446, 4.639, 14.033], [5.64, 6.77, 0.862], [7.645, 7.559, 9.282], [13.073, 4.609, 1.224], [4.014, 4.136, 10.39], [10.246, 5.285, 4.382], [6.401, 3.891, 9.723], [0.494, 1.711, 2.912], [0.746, 4.653, 0.405], [11.488, 10.073, 14.344], [0.637, 10.755, 9.05], [0.944, 13.118, 14.475], [11.427, 11.637, 1.682], [14.17, 7.266, 7.862], [9.341, 8.886, 13.754]], "Sb": [[11.384, 10.751, 8.034], [9.523, 6.346, 0.284], [0.085, 6.469, 3.934], [7.519, 4.858, 4.291], [4.206, 6.755, 4.819], [0.344, 3.106, 7.192], [0.463, 11.005, 12.833], [5.479, 13.379, 9.68], [3.155, 12.978, 8.037], [13.885, 11.786, 6.987], [4.491, 11.78, 12.639], [13.672, 10.42, 2.665], [7.781, 13.488, 3.034], [9.035, 10.896, 2.762], [12.863, 4.268, 5.433], [1.282, 12.188, 2.369], [10.809, 1.568, 2.306], [13.334, 3.436, 9.659], [1.93, 2.256, 0.71], [4.136, 3.166, 2.348], [7.036, 12.639, 13.851], [11.756, 8.776, 10.139], [6.485, 12.105, 5.226], [10.668, 4.635, 9.952], [1.026, 5.049, 12.403], [14.224, 8.818, 5.603], [1.714, 6.958, 1.478], [3.502, 10.177, 0.205], [13.739, 8.715, 0.32], [11.354, 9.347, 5.49], [10.397, 7.48, 2.765], [7.012, 14.612, 7.618], [0.017, 8.463, 10.242], [14.21, 13.997, 3.802]], "Te": [[12.673, 6.233, 12.38], [7.642, 9.807, 7.65], [14.376, 14.613, 7.733], [6.87, 2.849, 0.661], [0.671, 2.258, 11.8], [10.063, 7.02, 6.559], [6.547, 1.051, 11.844], [6.794, 7.916, 4.687], [10.729, 2.336, 13.085], [13.611, 0.271, 14.333], [7.596, 2.015, 4.656], [0.894, 12.799, 10.686], [2.816, 8.062, 13.085], [12.362, 11.534, 12.335], [4.852, 1.937, 7.396], [3.184, 14.202, 13.492], [10.552, 14.592, 9.854], [3.859, 4.159, 13.018], [9.186, 3.727, 7.63], [8.916, 11.589, 11.302], [5.425, 13.371, 1.521], [3.082, 10.18, 8.278], [2.687, 1.983, 9.641], [5.949, 8.852, 11.101], [10.465, 13.278, 5.536], [3.051, 9.292, 4.214], [2.215, 2.85, 4.664], [7.596, 5.281, 11.78], [1.673, 5.706, 7.419], [5.687, 5.921, 8.009], [3.791, 13.039, 5.226]]}}, "electronic_dielectric_constant": null, "notes_on_the_results": {"why_null": "Values of youngs_modulus_gpa, bulk_modulus_gpa and shear_modulus_gpa that aren't known to be sound are left out."}, "run_times": ["melt and quench on a learned NEP in LAMMPS, and an anneal on PET-MAD-S 1.6, 6 runs (100 atoms): 1,434 to 1,526 s each on 4 vCPUs (AMD EPYC).", "r²SCAN+rVV10 relaxation in our DFT code, 6 runs (100 atoms): 77 to 95 s each on 8 vCPUs (AMD EPYC).", "r²SCAN optical spectrum and HSE06 levels in our DFT code, 6 runs (100 atoms): 121 to 386 s each on 16 vCPUs (AMD EPYC, Intel Xeon)."]}